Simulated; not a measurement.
{"formula": "SrAu5Si2Bi", "space_group": "P4/mmm", "property": "Mössbauer parameters", "of": {"nucleus": "197Au"}, "method": {"name": "r²SCAN", "program": "dft", "known_error": "Those of linear gold(I) were 11 to 38% too small, and those of square-planar gold(III) up to 1.9 mm/s off, most of all where the measured one is near zero."}, "notes": ["Spin–orbit coupling is left out, which can move the gradients at and beside Au and Bi. In our tests it moved some heavy elements' by next to nothing, and Bi's in Bi₂Se₃ by over half.", "The line was fitted to shifts from −1.47 to +2.45 mm/s, so one outside that range may be further off."], "values": {"sites": {"Au1": {"isomer_shift_mm_per_s": null, "quadrupole_splitting_mm_per_s": -6.46, "Vzz_1e21_V_per_m2": -60.9, "asymmetry": 0, "Vzz_axis": "along c (towards a neighbouring Si)"}, "Au2": {"isomer_shift_mm_per_s": null, "quadrupole_splitting_mm_per_s": -2.67, "Vzz_1e21_V_per_m2": -24.7, "asymmetry": 0.33, "Vzz_axis": "at right angles to c"}}}, "structure": {"cell": {"a": 4.622, "c": 10.041}, "sites": [["Sr", "1a", 0, 0, 0], ["Au", "1c", 0.5, 0.5, 0], ["Au", "4i", 0, 0.5, 0.3097], ["Si", "2h", 0.5, 0.5, 0.2352], ["Bi", "1b", 0, 0, 0.5]], "relaxed_in": "r²SCAN", "starting_structure": "a calculated one from the Alexandria database"}, "ground_state": {"method": "r²SCAN", "program": "dft", "energy_above_hull_meV_per_atom": 112, "magnetic_order": "none"}, "notes_on_the_results": {"notes": ["The parameters are for atoms at rest. Velocities are for the γ ray of 77.3 keV. The splitting has the sign of eQVzz, for the ground level's tabulated quadrupole moment Q of +547 mb (Stone, IAEA, INDC(NDS)-0833, 2021). A site's number counts its element's sites in the structure's order.", "At Au1 the isomer shift comes out as +7.03 mm/s.", "At Au2 the isomer shift comes out as +3.61 mm/s.", "By Löwdin's projections in the DFT code, Au1's d orbitals hold 9.63 electrons, and dxy + dx²−y² − (dxz + dyz)/2 − dz² is +0.15, with z along the axis of Vzz; Au2's d orbitals hold 9.65 electrons, and dxy + dx²−y² − (dxz + dyz)/2 − dz² is +0.11, with z along the axis of Vzz. These counts move charge from anions to cations, so they compare only between sites with like neighbours, and to about 0.03 electron. A positive imbalance makes Vzz more positive, but uneven p orbitals, which aren't counted, often outweigh it.", "The isomer shift is against a source in Pt, from the density at the nucleus by a straight line that is fitted to the measured shifts of 12 sites. It misses those by nearly a fifth of their range, so the shift isn't given as a value."]}, "run_times": {"this_property": ["r²SCAN single point with electric field gradients (9 atoms, 1,800 k-points): 85 s on 4 vCPUs (Intel Xeon).", "r²SCAN single point with electric field gradients on a coarser k-mesh as a check (9 atoms, 968 k-points): 68 s on 4 vCPUs (Intel Xeon).", "r²SCAN single point (9 atoms, 432 k-points): 26 s on 4 vCPUs (Intel Xeon).", "Together these used 12 vCPU-minutes."]}}